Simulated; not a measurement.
{"title": "The resistivity that dilute Ge adds to Mo3Si", "method": "Plane-wave PAW DFT in our DFT code, at 570 eV with a Fermi–Dirac smearing of 0.1 eV. In a small cell of 64 sites, r²SCAN relaxed each defect from one or more shaken starts with no symmetry, and the lowest end was searched for lower electronic and magnetic states in each functional but LAK, which is run without spin, and only where r²SCAN finds no moment. A moment that gains under 0.01 eV is dropped. That form, and up to two within 0.2 eV of it, were then relaxed with their symmetry held in a large cell of 216 sites at the crystal's own lattice, which chose between them. The resistivity is that of a lone defect in the infinite metal, to all orders in the large cell's self-consistent potential (on 3×3×3 k-points), and is averaged over its equivalent sites and orientations. One at.% is one defect for each 100 of the crystal's atoms. PBEsol, RPBE and LAK take the same structure, scaled to their own volume of the crystal. It's the cold, dilute limit, with no phonons, clusters or Kondo effect, and with no spin–orbit coupling unless that is named.", "our tests": "In our r²SCAN tests on about ten symmetric defects in six good metals, a denser mesh or a smearing of 0.04 eV changed the resistivity by at most 2%, and a cell of half the size by at most 4% (or 5% for one very weak scatterer). On 28 impurities' places, about twice as many fresh starts of the same kinds found nothing lower by more than about 0.01 eV, but other kinds of start often did. The functionals' spread is no bound on the error. Where H, B, C, N, O, F, P, S, Cl or Ar stands for a host atom, it was also searched from farther off that site. That found a lower form or pair at about one site in five, as their records say. Other guests had that search only in a few roomy hosts. About 600 of the searched sites also had a wider search in VASP, which led to a still lower form or pair at about 4% of them, so some of the rest probably have one too.", "lab check": "This method passed its lab check on elemental metals. The main method differed from the measured residual resistivities of 67 solutes and vacancies, in 12 elemental metals, by 30% on average, where our limit for passing is 35%. The 6 vacancies were off by a factor of 1.6 on average (5 too high), and the 12 solutes in cobalt by a factor of 1.6 on average (11 too low). The worst was a magnetic solute, too low by a factor of 4.9 in r²SCAN, but within a quarter in three other functionals. The main method differed from 6 less certain values, among them Ru's only two, by a factor of 2.3 on average. We found no measurement for Rh, Ir or a compound.", "host": {"formula": "Mo3Si", "structure": "A15", "space group": "Pm-3n (223)", "a, b and c in r²SCAN, Å": [4.884, 4.884, 4.884]}, "defects": [{"defect": "Ge on the Si site", "the added resistivity in the dilute limit, in µΩ·cm per at.%, as a mean over directions": {"r²SCAN": 0.172, "PBEsol": 0.167, "RPBE": 0.16, "LAK": 0.167}, "the methods' range, as % of their mean": 7, "that resistivity from the small cell, in r²SCAN": {"relaxed": 0.171, "with the host's atoms left on their sites": 0.071}, "the relaxed defect, in r²SCAN": {"nearest atoms' distances from it, Å (and those of their sites in the perfect crystal)": ["12 Mo at 2.75 (2.73)"], "largest move of a host atom, Å": 0.02, "swelling of the crystal at a fixed number of sites, Å³, from the stress": 1.8, "Bader charge, e": -0.65, "host atoms' median Bader charges, e": {"Si": -0.61, "Mo": 0.21}}, "search": {"starts": 1}}, {"defect": "Ge on the Mo site", "the added resistivity in the dilute limit, in µΩ·cm per at.%, as a mean over directions": {"r²SCAN": 16.5, "PBEsol": 16.9, "RPBE": 16.9, "LAK": 16.1}, "the methods' range, as % of their mean": 5, "that resistivity from the small cell, in r²SCAN": {"relaxed": 16.5, "with the host's atoms left on their sites": 16.6}, "the relaxed defect, in r²SCAN": {"nearest atoms' distances from it, Å (and those of their sites in the perfect crystal)": ["2 Mo at 2.40 (2.44)", "4 Si at 2.75 (2.73)"], "largest move of a host atom, Å": 0.04, "swelling of the crystal at a fixed number of sites, Å³, from the stress": 1.5, "Bader charge, e": -0.12, "host atoms' median Bader charges, e": {"Si": -0.61, "Mo": 0.21}}, "search": {"starts": 1}}], "where it sits": {"about": "Each place's energy over the lowest one's, in eV, with any host atom that it replaces returned to the crystal. Vibrations are left out, and this doesn't say how much dissolves. The energies depend on the host's chemical potentials, and are given at the two outer bounds, where one of its own point defects costs nothing. A compound that forms a second phase first can stop an eV or more short of either. A functional is left out if those defects lack it, or if in it they would form by themselves. A place that is lowest at both bounds is lowest at any composition, and otherwise these don't settle it.", "at the bound that is rich in Mo": {"on the Si site": {"r²SCAN": 0.0, "PBEsol": 0.0, "RPBE": 0.0}, "on the Mo site": {"r²SCAN": 3.99, "PBEsol": 3.8, "RPBE": 3.49}}, "at the bound that is rich in Si": {"on the Si site": {"r²SCAN": 0.0, "PBEsol": 0.0, "RPBE": 0.0}, "on the Mo site": {"r²SCAN": 0.09, "PBEsol": 0.08, "RPBE": 0.02}}, "halfway between those": {"on the Si site": {"r²SCAN": 0.0, "PBEsol": 0.0, "RPBE": 0.0}, "on the Mo site": {"r²SCAN": 2.04, "PBEsol": 1.94, "RPBE": 1.76}}}, "series": ["The resistivity of Ge in place of an atom in conductors for wiring", "The resistivity of foreign atoms on the Si site of Mo3Si", "The resistivity of foreign atoms on the Mo site of Mo3Si"], "structures, in r²SCAN": {"crystal": {"primitive vectors, Å": [[4.8844, 0.0, 0.0], [0.0, 4.8844, 0.0], [0.0, 0.0, 4.8844]], "atoms, Å": ["Si 0 0 0", "Si 2.4422 2.4422 2.4422", "Mo 2.4422 0 3.6633", "Mo 2.4422 0 1.2211", "Mo 0 1.2211 2.4422", "Mo 0 3.6633 2.4422", "Mo 1.2211 2.4422 0", "Mo 3.6633 2.4422 0"], "supercell, in primitive vectors": [[3, 0, 0], [0, 3, 0], [0, 0, 3]]}, "Ge on the Si site": {"place in the crystal, Å": [0.0, 0.0, 0.0], "nearest atoms, from there": ["Ge 0 0 0", "Mo 2.461 0 1.226", "Mo 0 1.226 2.461", "Mo 1.226 2.461 0", "Mo 2.461 0 -1.226", "Mo 0 1.226 -2.461", "Mo 0 -1.226 2.461", "Mo 1.226 -2.461 0", "Mo 0 -1.226 -2.461", "Mo -2.461 0 1.226", "Mo -1.226 2.461 0", "Mo -2.461 0 -1.226", "Mo -1.226 -2.461 0", "Si 2.443 2.443 2.443", "Si 2.443 2.443 -2.443", "Si 2.443 -2.443 2.443", "Si 2.443 -2.443 -2.443", "Si -2.443 2.443 2.443", "Si -2.443 2.443 -2.443", "Si -2.443 -2.443 2.443", "Si -2.443 -2.443 -2.443"]}, "Ge on the Mo site": {"place in the crystal, Å": [2.442, 0.0, 3.663], "nearest atoms, from there": ["Ge 0 0 0", "Mo 0 0 -2.4", "Mo 0 0 2.4", "Si 0 2.46 -1.231", "Si -2.46 0 1.231", "Si 0 -2.46 -1.231", "Si 2.46 0 1.231", "Mo -2.459 1.23 -1.221", "Mo -1.23 2.459 1.221", "Mo 1.23 2.459 1.221", "Mo -2.459 -1.23 -1.221", "Mo -1.23 -2.459 1.221", "Mo 1.23 -2.459 1.221", "Mo 2.459 1.23 -1.221", "Mo 2.459 -1.23 -1.221", "Si -2.429 0 -3.647", "Si 0 2.429 3.647", "Si 0 -2.429 3.647", "Si 2.429 0 -3.647", "Mo -1.227 2.443 -3.66", "Mo 1.227 2.443 -3.66", "Mo -2.443 1.227 3.66", "Mo -1.227 -2.443 -3.66", "Mo 1.227 -2.443 -3.66", "Mo -2.443 -1.227 3.66", "Mo 2.443 1.227 3.66", "Mo 2.443 -1.227 3.66"]}}, "run_times": ["r²SCAN relaxation of the perfect crystal in our DFT code (8 atoms): 7 s on 8 vCPUs (AMD EPYC).", "r²SCAN relaxations from several starts, without symmetry, in our DFT code, 2 runs (64 atoms): 584 to 596 s each on 16 vCPUs (Intel Xeon 6975P-C).", "r²SCAN search for lower electronic states in our DFT code, 2 runs (64 atoms): 257 to 585 s each on 16 vCPUs (AMD EPYC, Intel Xeon).", "PBEsol stresses of the perfect crystal, for its volume, in our DFT code (8 atoms): 12 s on 8 vCPUs (AMD EPYC).", "PBEsol search for lower electronic states in our DFT code, 2 runs (64 atoms): 193 to 226 s each on 16 vCPUs (Intel Xeon, Intel Xeon 6975P-C).", "RPBE stresses of the perfect crystal, for its volume, in our DFT code (8 atoms): 12 s on 8 vCPUs (AMD EPYC).", "RPBE search for lower electronic states in our DFT code, 2 runs (64 atoms): 185 to 239 s each on 16 vCPUs (Intel Xeon 6975P-C).", "r²SCAN relaxation in our DFT code, 2 runs (216 atoms): 287 to 718 s each on 16 vCPUs (Intel Xeon).", "r²SCAN residual resistivity in our DFT code, 6 runs (64 to 216 atoms): 91 to 993 s each on 16 vCPUs (AMD EPYC 9755, Intel Xeon, Intel Xeon 6975P-C).", "PBEsol residual resistivity in our DFT code, 2 runs (216 atoms): 175 to 618 s each on 16 vCPUs (AMD EPYC 9R45, Intel Xeon 6975P-C).", "RPBE residual resistivity in our DFT code, 2 runs (216 atoms): 450 to 542 s each on 16 vCPUs (Intel Xeon, Intel Xeon 6975P-C).", "LAK stresses of the perfect crystal, for its volume, in our DFT code (8 atoms): 23 s on 8 vCPUs (AMD EPYC).", "LAK residual resistivity in our DFT code, 2 runs (216 atoms): 725 to 756 s each on 16 vCPUs (Intel Xeon, Intel Xeon 6975P-C).", "r²SCAN single point on the perfect supercell in our DFT code, 2 runs (64 to 216 atoms): 10 to 45 s each on 16 vCPUs (AMD EPYC).", "PBEsol single point on the perfect supercell in our DFT code (216 atoms): 26 s on 16 vCPUs (AMD EPYC).", "RPBE single point on the perfect supercell in our DFT code (216 atoms): 36 s on 16 vCPUs (AMD EPYC).", "r²SCAN stresses of the perfect crystal, for its volume, in our DFT code (8 atoms): 22 s on 8 vCPUs (AMD EPYC)."]}